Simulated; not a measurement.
{"formula": "C26H19N3O6", "space_group": "C2", "property": "effective masses", "method": {"name": "r²SCAN+rVV10 without spin–orbit coupling or phonons, as the bare bands' conductivity masses, averaged over each edge's carriers at 300 K", "program": "The DFT code and BoltzTraP2 26.3.1", "known_error": "We have no test on crystals of molecules or on bands as narrow as its electrons', whose masses depend strongly on the functional, and whose real carriers often hop as small polarons."}, "notes": ["A carrier's mass is the harmonic mean over directions.", "The distance to the next band is the least at one k-point, among the states within 0.1 eV of the edge.", "Values are capped at 50 mₑ. A heavier mass is only rough, and the interpolation's noise can make it far too light.", "Coordinates of k are in the reciprocal axes of the conventional cell.", "The remaining notes are on the crystal's structure and ground state.", "In a crystal of molecules, the gap in r²SCAN+rVV10 was typically 35 to 45% narrower than by G₀W₀ in our tests."], "values": {"electron_mass_mₑ": 5.8, "electron_masses_by_direction_mₑ": {"along c": 1.9, "along b": "over 50", "normal to the bc plane": "over 50"}, "electron_density_of_states_mass_mₑ": 6.3, "effective_density_of_conduction_states_at_300_K_per_cm3": 4e+20, "conduction_bottom_at": "Γ", "distance_to_the_next_conduction_band_eV": 1.21, "hole_mass_mₑ": 2.8, "hole_masses_by_direction_mₑ": {"along c": 0.99, "along b": 19, "normal to the bc plane": "over 50"}, "hole_density_of_states_mass_mₑ": 4.1, "effective_density_of_valence_states_at_300_K_per_cm3": 2.1e+20, "valence_top_at": "zone-boundary point k = (0.5, 0.5, 0)", "distance_to_the_next_valence_band_eV": 0.27}, "structure": {"cell": {"a": 23.417, "b": 12.637, "c": 3.639, "beta": 96.24}, "sites": [["C", "2a", 0, 0, 0], ["C", "2a", 0, 0.2188, 0], ["C", "4c", 0.0274, 0.5263, 0.941], ["C", "4c", 0.0273, 0.7141, 0.9411], ["C", "4c", 0.0451, 0.8251, 0.8937], ["C", "4c", 0.0472, 0.0539, 0.173], ["C", "4c", 0.0471, 0.164, 0.1717], ["C", "4c", 0.0556, 0.621, 0.8808], ["C", "4c", 0.0975, 0.2208, 0.3645], ["C", "4c", 0.1981, 0.5155, 0.5934], ["C", "4c", 0.2083, 0.9958, 0.0826], ["C", "4c", 0.222, 0.8912, 0.0151], ["C", "4c", 0.2239, 0.3541, 0.8534], ["C", "4c", 0.251, 0.5592, 0.7168], ["H", "2a", 0, 0.3042, 0], ["H", "4c", 0.0484, 0.4518, 0.8968], ["H", "4c", 0.0832, 0.0114, 0.3148], ["H", "4c", 0.0981, 0.6218, 0.7884], ["H", "4c", 0.1295, 0.3603, 0.4871], ["H", "4c", 0.1655, 0.561, 0.4268], ["H", "4c", 0.1668, 0.0281, 0.9794], ["H", "4c", 0.1911, 0.8398, 0.8615], ["H", "4c", 0.2104, 0.2732, 0.8954], ["H", "4c", 0.239, 0.14, 0.3513], ["O", "4c", 0.0881, 0.8584, 0.7771], ["O", "4c", 0.0923, 0.3247, 0.354], ["O", "4c", 0.139, 0.1741, 0.5195], ["N", "2a", 0, 0.8879, 0], ["N", "4c", 0.1846, 0.4152, 0.6615]], "relaxed_in": "r²SCAN+rVV10", "starting_structure": "a measured one from the Crystallography Open Database"}, "ground_state": {"method": "r²SCAN+rVV10", "program": "dft", "energy_above_hull_meV_per_atom": 211, "magnetic_order": "none"}, "notes_on_the_results": {"notes": ["The conduction band comes within 0.02 eV of its bottom at the zone-boundary point k = (0.5, 0.5, 0) too.", "Electrons, whose edge lies at Γ: 1.92 mₑ along c, 2100 along b and 13000 normal to the bc plane, with a harmonic mean of 5.76. Their band comes within 0.02 eV of that edge at the zone-boundary point k = (0.5, 0.5, 0), where the gap counts as direct. Their density-of-states mass, with all bands and valleys, is 6.31 mₑ. At the edge's own wavevector, the next band lies 1.32 eV higher. Among the states within 0.1 eV of the edge, that vertical distance falls to about 1.21 eV.", "Holes, whose edge lies at the zone-boundary point k = (0.5, 0.5, 0): 0.99 mₑ along c, 19.3 along b and 73000 normal to the bc plane, with a harmonic mean of 2.82. Their density-of-states mass, with all bands and valleys, is 4.10 mₑ. At the edge's own wavevector, the next band lies 0.40 eV lower. Among the states within 0.1 eV of the edge, that vertical distance falls to about 0.27 eV.", "The remaining notes are on the crystal's structure and ground state.", "Its volume ends 7% smaller than in the measured structure from which it began. The calculation leaves out thermal and zero-point expansion."]}, "run_times": {"this_property": ["r²SCAN+rVV10 single point with band energies, 6 runs (54 atoms, 21 k-points): from 10 s (bands at 1 k-point) to 90 s (bands at 320 k-points) on 16 vCPUs (AMD EPYC), summing to 4.9 min.", "BoltzTraP2, band interpolation and Boltzmann transport (54 atoms, 3 bands, 235 irreducible k-points): 3 s on 4 vCPUs (AMD EPYC).", "Together these used 78 vCPU-minutes."]}}